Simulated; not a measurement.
{"formula": "Ba2NiRhSi2", "space_group": "P-4m2", "property": "magnetic moments under pressure", "method": {"name": "r²SCAN+rVV10, from cells of slightly less and more volume with the shape and atoms relaxed, at 0 K", "program": "dft", "known_error": "In our tests of r²SCAN on three strongly magnetic metals, the net moment's fall with pressure was within 12% of the measured one in two of them, but three times too small in YFe₂, and in 29 crystals whose d ln m/d ln V was 1 or more, another meta-GGA found no magnetic order in half, and typically differed by a factor of two in the rest."}, "notes": ["Its molecules, chains or layers are only weakly bound to one another, so the modulus, and any slope per GPa, is rough."], "caution": "The crystal's structure or ground state is in some doubt; see the notes after the results.", "structure": {"cell": {"a": 3.988, "c": 10.137}, "sites": [["Ba", "2g", 0, 0.5, 0.2937], ["Ni", "1a", 0, 0, 0], ["Rh", "1b", 0.5, 0.5, 0], ["Si", "2g", 0, 0.5, 0.8805]], "relaxed_in": "r²SCAN+rVV10", "starting_structure": "a calculated one from the Open Quantum Materials Database"}, "values": {"log_moment_slope_with_log_volume": 3.3, "hydrostatic_bulk_modulus_GPa": 26.9}, "ground_state": {"method": "r²SCAN+rVV10", "program": "dft", "energy_above_hull_meV_per_atom": 39, "magnetic_order": "antiferromagnetic", "kind_of_order_is_decided_in_this_method": false}, "notes_on_the_results": {"notes": ["With 2% less and more volume (steps of 0.02 in ln V), and the shape and atoms relaxed, in the same magnetic order, the pressure changes by +0.56 and −0.51 GPa, which is a bulk modulus of 26.9 GPa. Each 1% of volume changes a by 0.22% and c by 0.56%.", "The integral of the spin density's size, which is 0.07 μB per atom, changes by −7.05% when squeezed and by +6.17% when stretched, so d ln m/d ln V is 3.30.", "The remaining notes are on the crystal's structure and ground state.", "The magnetic order is undecided, since the lowest states are too close to rank with confidence. DFT often gives a metal weak moments that the real one lacks, so this one's may not be real."]}, "run_times": {"this_property": ["r²SCAN+rVV10 relaxation in a fixed cell, 5 runs (12 atoms, 324 k-points, spin-polarised): from 38 s (2 steps) to 66 s (4 steps) on 16 vCPUs (AMD EPYC), summing to 4.4 min."]}}